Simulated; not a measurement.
{"formula": "Sr3CaI2Br6", "space_group": "C2/m", "property": "relaxed structure and formation energy", "method": {"name": "r²SCAN+rVV10", "program": "dft"}, "notes": ["A learned potential took the relaxation's first steps, and DFT finished it. No distortion of lower symmetry was looked for, except any that an order of spins or orbitals brings, so the crystal may be unstable against one.", "The values with spin–orbit coupling rest on a further run, with no atom moved. All the others leave it out.", "The hull is built from a list of measured and predicted phases of these elements, in the same method. Most of those were relaxed by a learned potential and then loosely by DFT, which in a few left the potential's cell as it was.", "A label such as Sr1 counts that element's sites, in the structure's order.", "Our list of phases has no other structure of this formula, so none was compared.", "The gap of a halide in r²SCAN+rVV10 is typically 25 to 35% too narrow, by our tests.", "With spin–orbit coupling a gap in r²SCAN+rVV10 is usually too narrow, so it needn't be nearer the real one than the gap without."], "structure": {"cell": {"a": 15.48, "b": 8.807, "c": 6.786, "beta": 93.92}, "sites": [["Sr", "2a", 0, 0, 0], ["Sr", "4f", 0.25, 0.25, 0.5], ["Ca", "2d", 0, 0.5, 0.5], ["I", "4i", 0.1828, 0, 0.8001], ["Br", "4i", 0.3356, 0, 0.2755], ["Br", "8j", 0.0742, 0.2585, 0.2652]], "relaxed_in": "r²SCAN+rVV10", "before_relaxation": {"source": "a calculated one from the Alexandria database", "space_group": "C2/m", "cell": {"a": 15.634, "b": 8.97, "c": 6.994, "beta": 94.32}, "sites": [["Sr", "2a", 0, 0, 0], ["Sr", "4f", 0.25, 0.25, 0.5], ["Ca", "2d", 0, 0.5, 0.5], ["I", "4i", 0.1815, 0, 0.7929], ["Br", "4i", 0.3339, 0, 0.2849], ["Br", "8j", 0.0731, 0.2569, 0.2692]]}}, "values": {"formation_energy_eV_per_atom": -2.218, "energy_above_hull_meV_per_atom": 70, "cohesive_energy_eV_per_atom": 3.87, "band_gap_eV": 4.52, "gap_is_direct": true, "least_direct_gap_eV": 4.52, "density_g_per_cm3": 3.73, "volume_Å3_per_atom": 38.46, "magnetic_order": "none", "formation_energy_with_spin_orbit_eV_per_atom": -2.21, "band_gap_with_spin_orbit_eV": 4.33, "least_direct_gap_with_spin_orbit_eV": 4.33, "dimensions_of_bonding": 3, "is_polar": false, "nearest_neighbours_Å": {"Ca–Br": 2.87, "Sr–Br": 3.03, "Sr–I": 3.22}, "neighbours": {"Sr1": "4 Br at 3.08 Å and 2 I at 3.22 Å [SrBr₄I₂ octahedron, angles 84 to 96°]", "Sr2": "4 Br (2 at 3.03 and 2 at 3.06 Å) and 2 I at 3.22 Å [SrBr₄I₂ octahedron, angles 81 to 99°]", "Ca": "6 Br (2 at 2.87 and 4 at 2.94 Å) [CaBr₆ octahedron, angles 86 to 94°]", "I": "3 Sr at 3.22 Å", "Br1": "1 Ca at 2.87 Å and 2 Sr at 3.03 Å", "Br2": "1 Ca at 2.94 Å and 2 Sr at 3.06 and 3.08 Å"}, "lowest_mixture_of_other_formulas": [{"formula": "SrIBr", "space_group": "Pnma", "share_of_atoms": 0.5, "formation_energy_eV_per_atom": -2.214, "structure_is_from": "our own calculations"}, {"formula": "SrBr2", "space_group": "P4/n", "share_of_atoms": 0.25, "formation_energy_eV_per_atom": -2.424, "structure_is_from": "the Materials Project"}, {"formula": "CaBr2", "space_group": "R-3m", "share_of_atoms": 0.25, "formation_energy_eV_per_atom": -2.298, "structure_is_from": "Alexandria"}], "energy_above_that_mixture_meV_per_atom": 70}, "notes_on_the_results": {"notes": ["Through its 2 I and 4 Br, Sr1 shares corners with 8 Sr (Sr–Br/I–Sr 125 to 127°) and 4 Ca. Through its 2 I and 4 Br, Sr2 shares edges with 2 Sr and 2 Ca, and corners with 4 Sr (Sr–Br/I–Sr 125 to 127°). Through its 6 Br, Ca shares edges with 4 Sr, and corners with 4 Sr.", "The formation energy is relative to fcc Sr (ferromagnetic in r²SCAN+rVV10, unlike the real metal; the moments lower that metal by about 8 meV per Sr atom), fcc Ca, solid I₂ and solid Br₂.", "The CaBr₂ in the mixture lies 7 meV per atom below a measured form, which is in space group Pnnm (COD 4031227).", "No moments survive from a start with parallel spins.", "The band gap is direct, at Γ."], "on_the_method": {"known_error": "On compounds with a large volume per atom in our tests, it missed measured formation enthalpies by 0.06 eV per atom and volumes by 1.7% on average. Its competing phases and elements may have used any of our builds. Put on one zero, their energies agreed within 0.13 meV per atom in nine of ten, but about one magnetic run in fifty ended in another state."}}, "run_times": {"relaxation_and_ground_state": ["The learned potential PET-MAD, first guess at the structure, which DFT may not use (12 atoms): 14 s on 4 vCPUs (Intel Xeon).", "r²SCAN+rVV10 single point, 2 runs (12 atoms): 18 s (18 k-points) and 20 s (24 k-points, spin-polarised) on 4 vCPUs (Intel Xeon).", "r²SCAN+rVV10 relaxation, 2 runs (12 atoms): 6 s (24 k-points, 6 steps) and 10 s (90 k-points, 2 steps) on 16 vCPUs.", "r²SCAN+rVV10 single point with band energies (12 atoms, 24 k-points, bands at 64 k-points): 11 s on 16 vCPUs (Intel Xeon).", "r²SCAN+rVV10 single point with band energies (12 atoms, 24 k-points, bands at 5 k-points): 24 s on 4 vCPUs (Intel Xeon).", "r²SCAN+rVV10+SOC single point with band energies, 2 runs (12 atoms, 18 k-points): 7 s (bands at 10 k-points) and 15 s (with a search for the band edges over many further k-points) on 16 vCPUs.", "Together these used 18 vCPU-minutes."]}}